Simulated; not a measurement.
{"formula": "BaSnOTe", "space_group": "Pnma", "property": "Mössbauer parameters", "of": {"nucleus": "119Sn"}, "method": {"name": "r²SCAN+rVV10", "program": "dft", "known_error": "In our tests its isomer shifts missed 27 measured ones by 0.12 mm/s on average, and its splittings were typically a quarter off, and too large for tin(II)."}, "notes": ["The parameters are for atoms at rest. Velocities are for the γ ray of 23.87 keV. The splitting has the sign of eQVzz, for the excited level's tabulated quadrupole moment Q of −132 mb (Stone, IAEA, INDC(NDS)-0833, 2021).", "The isomer shift is against CaSnO₃ or SnO₂, from the density at the nucleus by a straight line that is fitted to the measured shifts of 27 sites. How well it ranks similar crystals hasn't been tested.", "Spin–orbit coupling is left out, which can move the gradients at and beside Sn and Te. In our tests it moved some heavy elements' by next to nothing, and Bi's in Bi₂Se₃ by over half.", "The remaining notes are on the crystal's structure and ground state.", "The gap in r²SCAN+rVV10 is typically 20 to 30% too narrow, by our tests."], "values": {"sites": {"Sn": {"isomer_shift_mm_per_s": 2.97, "quadrupole_splitting_mm_per_s": 2.43, "Vzz_1e21_V_per_m2": -29.3, "asymmetry": 0.04, "Vzz_axis": "towards a neighbouring O"}}}, "structure": {"cell": {"a": 8.178, "b": 4.512, "c": 12.079}, "sites": [["Ba", "4c", 0.1869, 0.25, 0.0576], ["Sn", "4c", 0.0744, 0.25, 0.7468], ["O", "4c", 0.4713, 0.25, 0.6027], ["Te", "4c", 0.1472, 0.25, 0.3503]], "relaxed_in": "r²SCAN+rVV10", "starting_structure": "a calculated one from the Open Quantum Materials Database"}, "ground_state": {"method": "r²SCAN+rVV10", "program": "dft", "energy_above_hull_meV_per_atom": 44, "magnetic_order": "none"}, "notes_on_the_results": {"notes": ["By Löwdin's projections, Sn's valence shell holds 1.64 s and 1.82 p electrons, of which the p orbital along the axis of Vzz holds 0.64 electrons, and the two across it 0.59 each on average. These counts move charge from anions to cations, so they compare only between sites with like neighbours, and to about 0.03 electron. In our tests an imbalance of under 0.2 electron followed the gradient poorly. In a few test crystals an s electron was worth about +3.6 mm/s of shift, and a p electron −0.4."]}, "run_times": {"this_property": ["r²SCAN+rVV10 single point with electric field gradients (16 atoms, 96 k-points): 14 s on 16 vCPUs (AMD EPYC).", "r²SCAN+rVV10 single point (16 atoms, 96 k-points): 19 s on 16 vCPUs (AMD EPYC).", "Together these used 8.8 vCPU-minutes."]}}